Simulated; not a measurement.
{"formula": "Cs2TlCuF6", "space_group": "I4/mmm", "property": "orbital make-up of the electronic states", "method": {"name": "r²SCAN+U (U = 3 eV on Cu), with Löwdin's projections of the states", "program": "our DFT code", "known_error": "In our tests on eleven compounds of Cr to Ni, VASP's U, which acts on other orbitals than our DFT code's, gave the d states 1 to 9 points more of the valence edge, in one made the lowest empty state another band's, and moved the d states' centre up by up to 0.4 eV and the anion's p down by up to 0.6 in the five where those were compared, while another choice of orbitals often changes a share by 10 to 60% of itself."}, "notes": ["Our DFT code projects the states on free atoms' orbitals, made orthogonal by Löwdin's method, and our own script averages over energy, so counts and shares are approximate.", "A shell's centre is the mean energy of the middle 80% of its filled states, over all its element's atoms, and its marks are the means around their 10% and 90% points. Its count includes its share of the bonds, so a formally empty shell has one too.", "What a shell has below the lowest energy that is counted, as in the 2s bands of N, O and F, is left out, so its count can be short.", "Energies are from the valence-band top, and states are counted down to −12 eV, or −17 for Cs 5p and Tl 6s. A shell may have gaps between its marks, so its centre is a mean and needn't be a level. Weight in a distant band can pull a mark far out, and the centre too.", "The U lowers the filled states of the shell that it acts on and raises the empty ones, so these figures depend on its size.", "The shares of the highest filled and the lowest empty state are means over any states that are degenerate with them. Those within 0.3 eV can differ, since a flatter band nearby can outweigh that state.", "The rest of the states lies in shells that aren't named, such as most elements' outer s, or in no orbital, as between the atoms. Most metals' empty p shells aren't projected on, so their neighbours' counts and shares take in part of that weight.", "The empty d shell of Cs isn't projected on, so the other atoms' shares take in part of that weight.", "These states are calculated without spin–orbit coupling, which would split Cs 5p and Tl 6p.", "The remaining notes are on the crystal's structure and ground state.", "In our tests on five chlorides and bromides, the gap in r²SCAN with a U was up to 1.5 eV too narrow. We have tested no fluoride, whose gap may be several eV too narrow.", "r²SCAN+U can choose the wrong magnetic order, or give one to a crystal that really has none.", "Where Cu is beyond divalent, the gap and the moments can be false: r²SCAN with a U gave both to LaCuO₃, whose films are paramagnetic metals (Wang et al., arXiv:2504.07369, 2025).", "With a U, an order of the d orbitals can distort a crystal far more than it really does."], "caution": "The crystal's structure or ground state is in some doubt; see the notes after the results.", "structure": {"cell": {"a": 6.189, "c": 9.234}, "sites": [["Cs", "4d", 0, 0.5, 0.25], ["Tl", "2a", 0, 0, 0], ["Cu", "2b", 0, 0, 0.5], ["F", "4e", 0, 0, 0.2518], ["F", "8h", 0.2783, 0.2783, 0]], "relaxed_in": "r²SCAN+U (U = 3 eV on Cu)", "starting_structure": "a calculated one from the Open Quantum Materials Database"}, "values": {"filled_shells": {"Cs 5p": {"electrons_per_atom": 5.9, "centre_eV": -6.98, "lower_mark_eV": -7.4, "upper_mark_eV": -5.4}, "Tl 6s": {"electrons_per_atom": 1.3, "centre_eV": -3.95, "lower_mark_eV": -7.4, "upper_mark_eV": -0.3}, "Tl 6p": {"electrons_per_atom": 0.5, "centre_eV": -5.31, "lower_mark_eV": -7.2, "upper_mark_eV": -2.9}, "Cu 3d": {"electrons_per_atom": 9.1, "centre_eV": -3.95, "lower_mark_eV": -6.1, "upper_mark_eV": -2.2}, "F 2p": {"electrons_per_atom": 5.7, "centre_eV": -3.78, "lower_mark_eV": -6.0, "upper_mark_eV": -2.8}}, "shares_within_0.3_eV_of_the_valence_band_top_percent": {"Tl 6s": 47, "F 2p": 37, "Cu 3d": 7, "the rest": 9}, "shares_within_0.3_eV_of_the_conduction_band_bottom_percent": {"Tl 6s": 50, "F 2p": 37, "Cu 3d": 2, "the rest": 11}, "shares_of_the_highest_filled_state_percent": {"Tl 6s": 49, "F 2p": 41, "Cu 3d": 3, "the rest": 7}, "shares_of_the_lowest_empty_state_percent": {"Tl 6s": 47, "F 2p": 35, "Cu 3d": 1, "the rest": 17}}, "ground_state": {"method": "r²SCAN+U", "program": "our DFT code", "energy_above_hull_meV_per_atom": 56, "magnetic_order": "antiferromagnetic"}, "notes_on_the_results": {"notes": ["The highest energy at which Cs 5p holds most of the states is −6.58 eV, with no empty range between that and the next filled states.", "The remaining notes are on the crystal's structure and ground state.", "The crystal's relaxation began in space group Fm-3m with 10 atoms in the primitive cell, and didn't keep that symmetry.", "The electrons with a U may settle in several states, and this is the lowest that a search found in this cell."]}, "run_times": {"this_property": ["Our DFT code, r²SCAN+U single point with density of states (20 atoms, 100 k-points, 486-point k-mesh for the density of states, spin-polarised): 38 s on 16 vCPUs (Intel Xeon)."]}}